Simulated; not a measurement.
{"formula": "Ca2MnTe3", "space_group": "Cmcm", "property": "band gap", "method": {"name": "HSE06, without phonons or spin–orbit coupling, but for the values that name the coupling", "program": "dft", "known_error": "In our tests on eight chalcogenides of divalent manganese, HSE06 missed the measured gap by 0.3 eV on average, and was about 1 eV too narrow in the one oxide."}, "notes": ["Whether the gap is direct is judged in the zone of the magnetic cell, which is twice as large as the crystal's primitive cell and folds its bands.", "That is with the moments along c, and is only an estimate, since a magnet's band edges may be other states in the two methods.", "The remaining notes are on the crystal's structure and ground state.", "r²SCAN+rVV10 can choose the wrong magnetic order, or give one to a crystal that really has none."], "caution": "The crystal's structure or ground state is in some doubt; see the notes after the results.", "values": {"band_gap_eV": 2.16, "gap_type": "indirect", "least_direct_gap_eV": 2.4, "band_gap_with_spin_orbit_eV": 2.0}, "structure": {"cell": {"a": 4.328, "b": 14.289, "c": 11.849}, "sites": [["Ca", "4a", 0, 0, 0], ["Ca", "4c", 0, 0.2351, 0.25], ["Mn", "4c", 0, 0.5241, 0.25], ["Te", "4c", 0, 0.9079, 0.25], ["Te", "8f", 0, 0.3545, 0.5767]], "relaxed_in": "r²SCAN+rVV10", "starting_structure": "a calculated one from the Open Quantum Materials Database"}, "ground_state": {"method": "r²SCAN+rVV10", "program": "dft", "energy_above_hull_meV_per_atom": 83, "band_gap_eV": 1.62, "band_gap_with_spin_orbit_eV": 1.46, "magnetic_order": "antiferromagnetic"}, "notes_on_the_results": {"notes": ["The gap with spin–orbit coupling is HSE06's, less the 0.16 eV that the coupling takes from the gap in r²SCAN+rVV10 on this structure.", "The remaining notes are on the crystal's structure and ground state.", "The ground state's band edges weren't searched for again with spin–orbit coupling, so its gap with that may be too wide."]}, "run_times": {"this_property": ["HSE06 single point with band energies (24 atoms, 12 k-points, bands at 7 k-points, spin-polarised): 59 s on 32 vCPUs (AMD EPYC)."]}}